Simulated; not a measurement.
{"formula": "K4GeO3(NH2)2", "space_group": "P2_1/c", "property": "band gap under pressure", "method": {"name": "r²SCAN, from cells of slightly less and more volume with the shape and atoms relaxed, at 0 K", "program": "dft", "known_error": "In our tests of r²SCAN on nine mostly stiff crystals without moments, the gap's dE/d ln V was on average 1.0 eV from the measured one and its dE/dP 7 meV per GPa, though a soft crystal's error per GPa can be many times that."}, "notes": ["The remaining notes are on the crystal's structure and ground state.", "The gap in r²SCAN is typically 20 to 30% too narrow, by our tests."], "values": {"gap_slope_with_pressure_meV_per_GPa": 164, "gap_slope_with_log_volume_eV": -4.35, "least_direct_gap_slope_with_log_volume_eV": -4.48, "hydrostatic_bulk_modulus_GPa": 26.5}, "structure": {"cell": {"a": 10.868, "b": 6.426, "c": 12.182, "beta": 105.73}, "sites": [["K", "4e", 0.0136, 0.1211, 0.3527], ["K", "4e", 0.1353, 0.1053, 0.1134], ["K", "4e", 0.3031, 0.6154, 0.1753], ["K", "4e", 0.352, 0.1858, 0.3995], ["Ge", "4e", 0.1981, 0.6936, 0.3999], ["O", "4e", 0.1072, 0.7334, 0.9925], ["O", "4e", 0.1565, 0.0516, 0.838], ["O", "4e", 0.1977, 0.6196, 0.7955], ["N", "4e", 0.3726, 0.6888, 0.492], ["N", "4e", 0.3991, 0.2261, 0.1644], ["H", "4e", 0.388, 0.554, 0.5389], ["H", "4e", 0.435, 0.0831, 0.1937], ["H", "4e", 0.4309, 0.678, 0.4391], ["H", "4e", 0.4807, 0.1879, 0.6736]], "relaxed_in": "r²SCAN", "starting_structure": "a calculated one from the Materials Project"}, "ground_state": {"method": "r²SCAN", "program": "dft", "energy_above_hull_meV_per_atom": 1, "band_gap_eV": 3.15, "magnetic_order": "none"}, "notes_on_the_results": {"notes": ["With 2% less and more volume (steps of 0.02 in ln V), and the shape and atoms relaxed, the pressure changes by +0.56 and −0.50 GPa, which is a bulk modulus of 26.5 GPa. Each 1% of volume changes a by 0.27%, b by 0.45% and c by 0.28%, and the angles too.", "The r²SCAN gap changes by +87 meV when squeezed and by −87 meV when stretched, so dE/d ln V is −4.35 eV and dE/dP is 164.1 meV per GPa.", "The least direct gap changes by +90 meV when squeezed and by −89 meV when stretched, so its dE/d ln V is −4.48 eV and its dE/dP is 169.0 meV per GPa."]}, "run_times": {"this_property": ["r²SCAN relaxation in a fixed cell, 7 runs (56 atoms, 50 k-points): from 30 s (3 steps) to 2.1 min (7 steps) on 16 vCPUs, summing to 8.8 min.", "r²SCAN single point with band energies, 3 runs (56 atoms, 12 k-points): from 38 s (bands at 26 k-points) to 56 s (bands at 40 k-points) on 16 vCPUs (Intel Xeon), summing to 2.2 min.", "Together these used 2.9 vCPU-hours."]}}